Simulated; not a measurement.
{"formula": "SrPd2In3", "space_group": "C2/m", "property": "plasma frequency and Fermi velocity", "method": {"name": "r²SCAN", "program": "The DFT code and BoltzTraP2 26.3.1", "known_error": "In our tests on 28 metals, its plasma frequencies missed the measured ones by 13% in the median and were mostly too high, most of all in the magnets Fe and FeSn, at 1.7 and 2.6 times the measured."}, "notes": ["BoltzTraP2 interpolated the bands from 3033 irreducible k-points. The sums over the Fermi surface are at 300 K, without spin–orbit coupling. The plasma frequency is Drude's, unscreened. All electrons are taken to have one mean free path λ, which isn't calculated. Correlations that make electrons heavier are left out."], "values": {"plasma_frequency_eV": 4.0, "rms_fermi_velocity_1e5_m_per_s": 6.01, "resistivity_times_mean_free_path_1e-16_ohm_m2": 19.7, "lowest_plasma_frequency_eV": 2.77, "highest_plasma_frequency_eV": 5.19, "resistivity_times_mean_free_path_along_best_axis_1e-16_ohm_m2": 12.3, "resistivity_times_mean_free_path_along_worst_axis_1e-16_ohm_m2": 37.0}, "structure": {"cell": {"a": 17.825, "b": 4.503, "c": 11.055, "beta": 109.16}, "sites": [["Sr", "2a", 0, 0, 0], ["Sr", "4i", 0.1592, 0, 0.7069], ["Pd", "4i", 0.2002, 0, 0.1286], ["Pd", "4i", 0.3645, 0, 0.556], ["Pd", "4i", 0.4761, 0, 0.2252], ["In", "2d", 0, 0.5, 0.5], ["In", "4i", 0.0423, 0, 0.3484], ["In", "4i", 0.218, 0, 0.3911], ["In", "4i", 0.3285, 0, 0.04], ["In", "4i", 0.3724, 0, 0.8033]], "relaxed_in": "r²SCAN", "starting_structure": "a calculated one from the Alexandria database"}, "ground_state": {"method": "r²SCAN", "program": "dft", "energy_above_hull_meV_per_atom": 37, "magnetic_order": "none"}, "notes_on_the_results": {"notes": ["The plasma frequency is 5.19 eV along b, 3.66 at 20° from c and 2.77 at 20° from the normal to the bc plane, with a root mean square of 4.00. On their own k-mesh, these sums have 0.40 states per eV and atom at the Fermi level.", "The resistivity times λ is 12.3 × 10⁻¹⁶ Ω m² along b, 23.0 at 18° from c and 37.0 at 18° from the normal to the bc plane, with a harmonic mean of 19.7."]}, "run_times": {"this_property": ["r²SCAN single point with band energies, 13 runs (18 atoms, 120 k-points): from 28 s (bands at 58 k-points) to 2.7 min (bands at 503 k-points) on 16 vCPUs, summing to 20 min.", "BoltzTraP2, band interpolation and Boltzmann transport, 5 runs (18 atoms): from 4 s (11 bands, 58 irreducible k-points) to 68 s (12 bands, 3,033 irreducible k-points) on 4 vCPUs (AMD EPYC), summing to 95 s.", "Together these used 5.4 vCPU-hours."]}}